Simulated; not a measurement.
{"formula": "CaRu3B2", "space_group": "P6/mmm", "property": "electric field gradients and quadrupole couplings", "method": {"name": "r²SCAN", "program": "dft", "known_error": "In our tests on 74 crystals, none a known magnet or with a U, 83 quadrupole couplings lay typically 10% from the measured ones, but small ones can be far off, and in four salts with nearly degenerate d orbitals Fe's Mössbauer splittings were mostly 1.6 to 3 times too large."}, "notes": ["The gradients are for atoms at rest. Vzz is the tensor's principal value of largest size. A coupling is the size of eQVzz/h, for the isotope's tabulated quadrupole moment Q (Stone, IAEA, INDC(NDS)-0833, 2021).", "The gradients are those of the magnetic state, whose order, uneven filling of the orbitals or slight distortion can give a site a gradient or an asymmetry that the structure's symmetry forbids. Where it makes a site's atoms differ, the largest is given. An NQR line leaves out the hyperfine field of that order, which would split it."], "caution": "Some of these results are doubtful; see the notes after them.", "values": {"sites": {"Ca": {"Vzz_1e21_V_per_m2": 5.29, "asymmetry": 0.0, "isotope": "43Ca", "quadrupole_coupling_size_MHz": 5.22, "highest_NQR_line_MHz": 1.12}, "Ru": {"Vzz_1e21_V_per_m2": 9.42, "asymmetry": 0.9, "isotope": "101Ru", "quadrupole_coupling_size_MHz": 105, "highest_NQR_line_MHz": 28.2}, "B": {"Vzz_1e21_V_per_m2": -0.13, "asymmetry": 0.0, "Vzz_axis": "along c", "isotope": "11B", "quadrupole_coupling_size_MHz": 0.132, "highest_NQR_line_MHz": 0.066}}}, "structure": {"cell": {"a": 5.583, "c": 2.929}, "sites": [["Ca", "1a", 0, 0, 0], ["Ru", "3g", 0.5, 0, 0.5], ["B", "2c", "1/3", "2/3", 0]], "relaxed_in": "r²SCAN", "starting_structure": "a calculated one, made by putting other elements into a structure from the Materials Project or the Crystallography Open Database and relaxing it with the learned potential PET-OMat"}, "ground_state": {"method": "r²SCAN", "program": "dft", "energy_above_hull_meV_per_atom": 59, "magnetic_order": "ferromagnetic", "kind_of_order_is_decided_in_this_method": false}, "notes_on_the_results": {"notes": ["By Löwdin's projections, B's p orbital along the axis of Vzz holds 0.84 electrons, and the two across it 0.85 each on average. These counts move charge from anions to cations, so they compare only between sites with like neighbours, and to about 0.03 electron. In our tests an imbalance of under 0.2 electron followed the gradient poorly.", "At Ca and Ru, a coarser mesh of k-points may change the gradient by up to a quarter, or by 0.04 × 10²¹ V/m² where it is small.", "Where the asymmetry is near 1, Vzz's sign and axis say little.", "The remaining notes are on the crystal's structure and ground state.", "The magnetic order is undecided, since the lowest states are too close to rank with confidence. DFT often gives a metal weak moments that the real one lacks, so this one's may not be real.", "The ground state leaves out spin–orbit coupling, which is strong on Ru, and can change or remove the moments, and with them the order and any gap."]}, "run_times": {"this_property": ["r²SCAN single point with electric field gradients, 2 runs (6 atoms, spin-polarised): 18 s (3,168 k-points) and 29 s (6,300 k-points) on 16 vCPUs (AMD EPYC).", "r²SCAN single point (6 atoms, 1,700 k-points, spin-polarised): 32 s on 4 vCPUs (AMD EPYC).", "Together these used 15 vCPU-minutes."]}}